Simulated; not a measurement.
{"formula": "Tl2NpBr2Cl4", "space_group": "C2/m", "property": "magnetic ordering temperature, exchange couplings and magnons", "method": {"name": "r²SCAN+U (U = 1 eV on Np) fit to collinear orders' energies, with a classical Monte Carlo", "program": "The DFT code and UppASD 6.0.2", "known_error": "Our tests had too few crystals with such spins to give its error."}, "notes": ["These values belong to the calculated collinear order, which may well not be the real one, and another order would have others.", "The couplings are from the energies of collinear orders, with the relaxed crystal held. 14 runs were made, in cells of up to 36 atoms. The k-meshes have 10 to 24 points.", "The Curie–Weiss temperature is much rougher than an ordering temperature, and can have the wrong sign where couplings compete.", "With the same couplings, quantum spins S would have mean-field and Curie–Weiss temperatures (S + 1)/S times as large as these classical ones.", "With a U the couplings and magnons may still be too strong. Classical spins order too low, which can hide that in the temperature.", "The remaining notes are on the crystal's structure and ground state.", "The ground state's moments on neptunium are the spins alone, without the orbital moments that spin–orbit coupling brings. The real moments on neptunium, and their order, may be quite different, or they may vanish.", "r²SCAN+U can choose the wrong magnetic order, or give one to a crystal that really has none."], "caution": "Some of these results are doubtful; see the notes after them.", "structure": {"cell": {"a": 13.158, "b": 7.262, "c": 7.632, "beta": 125.65}, "sites": [["Tl", "4i", 0.2411, 0, 0.7691], ["Np", "2a", 0, 0, 0], ["Br", "4i", 0.252, 0, 0.3397], ["Cl", "8j", 0.0468, 0.2498, 0.8101]], "relaxed_in": "r²SCAN+U (U = 1 eV on Np)", "starting_structure": "a calculated one from the Alexandria database"}, "values": {"curie_temperature_K": null}, "ground_state": {"method": "r²SCAN+U", "program": "dft", "energy_above_hull_meV_per_atom": 8, "magnetic_order": "ferromagnetic", "kind_of_order_is_decided_in_this_method": false}, "notes_on_the_results": {"notes": ["Because of the f moments of Np, none of the figures below is given as a value.", "They are fitted to E = −Σ J e·e over pairs of unit vectors, so a positive J favours parallel spins. There are 4 couplings, out to 7.6 Å, which take in those of longer bonds. The fit misses the energies by 0.00 meV per spin, where those energies span 0.10 meV per spin. The spins are Np 3.0 μB, by the orders' net moments. Spin–orbit coupling is left out, and the functional describes the f moments of Np badly, so what follows may be far from the truth.", "The chief couplings in meV, each with the first atom's number of such neighbours: Np–Np −0.01 (2 at 7.26 Å), +0.02 (4 at 7.50 Å), +0.01 (4 at 7.51 Å), 0.00 (2 at 7.63 Å).", "All of one atom's couplings add up to: Np +0.09 meV.", "In the model this order is stable against every small turn, so no spiral, canting or other order lies lower.", "In a classical Monte Carlo (UppASD) it orders at 0.26 K, against 0.35 K in mean field. The Curie–Weiss temperature is +0.35 K for these classical spins.", "Magnons, by UppASD's linear spin-wave theory without anisotropy: their band is 0.13 meV wide, and the stiffness D of ħω = Dq² is 0.47 meV Å², the geometric mean of three principal values that run from 0.21 to 1.0. That is an exchange stiffness A of 0.00 pJ/m.", "The remaining notes are on the crystal's structure and ground state.", "The magnetic order is undecided, since the lowest states are too close to rank with confidence. The spins lie 7.3 Å or more apart and hardly couple, so they would be paramagnetic at all but the lowest temperatures.", "The gap depends on the order: in r²SCAN+U and on the same k-points, another state, with opposed spins and no net moment, has a gap that is 0.12 eV wider."]}, "run_times": {"this_property": ["r²SCAN+U single point, 12 runs (spin-polarised): from 15 s (18 atoms, 18 k-points) to 85 s (36 atoms, 10 k-points) on 16 vCPUs (Intel Xeon), summing to 8.1 min.", "r²SCAN+U single point, 2 runs (18 atoms, 18 k-points, spin-polarised): 69 s to 2.0 min each on 4 vCPUs (Intel Xeon).", "UppASD, classical Heisenberg Monte Carlo temperature scan with the model's ground state and spin waves (1 spin and 6 couplings per cell, supercells of some thousands of spins): 21 s on 16 vCPUs (AMD EPYC).", "Together these used 2.5 vCPU-hours."]}}